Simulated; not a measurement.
{"formula": "VNi4Pt3", "space_group": "I4/mmm", "property": "magnetocrystalline anisotropy and orbital moments", "method": {"name": "r²SCAN with spin–orbit coupling, in the projected form, by second variation, summed by tetrahedra, without the spins' canting", "program": "dft", "known_error": "On 20 ferromagnetic metals in our tests, given their measured structures and orders, it had the measured easy direction for 16 and the anisotropy constant within a factor of two for 10, but another order can reverse its sign. r²SCAN has no unique form for spins that can tilt. On 60 random magnets with small cells, in the DFT code but with smearing, older PAW data and coarser k-meshes, the spin–orbit part in its multicollinear form, which we trust less, differed from the projected form's by a median of 21%, and had the other sign for 6."}, "notes": ["With so heavy an element, second variation can be a third off a self-consistent result.", "The anisotropy is for 0 K, and includes the dipolar energy. We haven't tested the orbital moments against measurements.", "An element's sites are numbered as they come in the structure.", "The remaining notes are on the crystal's structure and ground state.", "r²SCAN can give a metal moments that are too large, or that the real one lacks, and can choose the wrong order."], "caution": "The crystal's structure or ground state is in some doubt; see the notes after the results.", "structure": {"cell": {"a": 3.772, "c": 14.199}, "sites": [["V", "2a", 0, 0, 0], ["Ni", "8g", 0, 0.5, 0.1208], ["Pt", "2b", 0, 0, 0.5], ["Pt", "4e", 0, 0, 0.2522]], "relaxed_in": "r²SCAN", "starting_structure": "a calculated one from the Alexandria database"}, "values": {"anisotropy_constant_MJ_per_m3": -0.53, "anisotropy_energy_meV_per_magnetic_atom": -0.33, "easy_plane_at_right_angles_to": "c", "direction_is_clear_of_the_k_point_error": true, "orbital_moments_μB": {"spins along c": {"V": -0.013, "Ni": 0.014, "Pt1": 0.033, "Pt2": 0.035}, "spins along [110]": {"V": -0.008, "Ni": 0.003, "Pt1": 0.036, "Pt2": 0.042}}}, "ground_state": {"method": "r²SCAN", "program": "dft", "energy_above_hull_meV_per_atom": 72, "magnetic_order": "ferrimagnetic", "kind_of_order_is_decided_in_this_method": false}, "notes_on_the_results": {"notes": ["Spin–orbit coupling is added to the collinear state by second variation. In r²SCAN the spin moments within atomic spheres are V −1.05, Ni 0.32, Pt1 0.11, Pt2 0.12 μB. The magnetic atoms are taken to be those of V.", "The spins lie in the plane at right angles to c. Along c they cost 0.334 meV per magnetic atom more, so K = −0.53 MJ/m³, to within about 0.09 from the k-points and how they are summed.", "In meV per magnetic atom, the energy along [110] less that along c is made of −0.211 from spin–orbit coupling in second variation with smearing, −0.114 from removing the smearing and −0.009 from the dipolar fields between the atoms (without a sample's shape). Half the change in each element's spin–orbit energy is V −0.024, Ni −0.017, Pt −0.027. That splits what two elements cause together equally between them, and would add up to the first part if second order were exact. Here the shares add up to −0.069, which is far from it, so they are at best a rough guide to which element causes the anisotropy.", "Orbital moments are means over a site's atoms, projected on orthogonalised (Löwdin) atomic orbitals, in second variation, and positive where parallel to the atom's spin.", "The dipolar part is summed over the spin density of the run without spin–orbit coupling. It leaves out each atom's field on itself, taking an atom to be all the points that lie nearest to it.", "In its projected form, r²SCAN sees the spin density only along the direction that is being tested, so a tilt of the spins away from that direction has no exchange field. Symmetry lets the spins cant when they lie along some of these directions. The projected form leaves out the energy of that canting, which can exceed the whole anisotropy, and reverse its sign.", "By the DFT code's own check, second variation's spin–orbit part may be off even in sign, through terms of higher order in the coupling or too coarse a k-mesh.", "The finest k-mesh has 13,824 points. The directions' energies are summed on it by tetrahedra, which have no smearing but converge more slowly with the k-mesh. The density, the spin and orbital moments and the elements' shares have a Gaussian smearing of 0.1 eV. The PAW data and the cutoff, of 627 eV, are the defaults of the DFT code.", "The remaining notes are on the crystal's structure and ground state.", "The magnetic order is undecided, since the lowest states are too close to rank with confidence."]}, "run_times": {"this_property": ["r²SCAN single point (8 atoms, 512 k-points, spin-polarised): 59 s on 4 vCPUs (Intel Xeon).", "NumPy and SciPy, dipolar sum over the spin density: 8 s on 4 vCPUs (Intel Xeon).", "r²SCAN single point with force-theorem magnetic anisotropy, continued from the converged state, 3 runs (8 atoms, 512 k-points, spin-polarised): from 2.3 min to 24 min (13,824-point k-mesh for the non-self-consistent bands) on 4 vCPUs (Intel Xeon), summing to 34 min.", "Together these used 2.4 vCPU-hours."]}}